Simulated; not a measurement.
{"formula": "Rb2NaAgCl5", "space_group": "Cmc2_1", "property": "orbital make-up of the electronic states", "method": {"name": "r²SCAN+rVV10, with Löwdin's projections of the states", "program": "our DFT code", "known_error": "In our tests on 61 crystals, our DFT code and VASP agreed within 0.05 eV on a centre and 1 point on a share nine times in ten, but another choice of orbitals often changes a share by 10 to 60% of itself, and typically moves a centre by 0.1 eV, or by 0.3 for an early metal's d and 0.7 for a metal's p."}, "notes": ["Our DFT code projects the states on free atoms' orbitals, made orthogonal by Löwdin's method, and our own script averages over energy, so counts and shares are approximate.", "A shell's centre is the mean energy of the middle 80% of its filled states, over all its element's atoms, and its marks are the means around their 10% and 90% points. Its count includes its share of the bonds, so a formally empty shell has one too.", "Energies are from the valence-band top, and states are counted down to −12 eV, or −17 for Rb 4p and Cl 3p. A shell may have gaps between its marks, so its centre is a mean and needn't be a level. Weight in a distant band can pull a mark far out, and the centre too.", "The shares of the highest filled and the lowest empty state are means over any states that are degenerate with them. Those within 0.3 eV can differ, since a flatter band nearby can outweigh that state.", "The rest of the states lies in shells that aren't named, such as most elements' outer s, or in no orbital, as between the atoms. Most metals' empty p shells aren't projected on, so their neighbours' counts and shares take in part of that weight.", "These states are calculated without spin–orbit coupling, which would split Rb 4p.", "The remaining notes are on the crystal's structure and ground state.", "Without a U, the gap in r²SCAN+rVV10 of a compound with moments on an open d shell can be several times too narrow.", "r²SCAN+rVV10 can choose the wrong magnetic order, or give one to a crystal that really has none."], "structure": {"cell": {"a": 4.238, "b": 17.408, "c": 13.465}, "sites": [["Rb", "4a", 0, 0.1026, 0], ["Rb", "4a", 0, 0.1552, 0.3863], ["Na", "4a", 0, 0.2035, 0.6691], ["Ag", "4a", 0, 0.478, 0.245], ["Cl", "4a", 0, 0.0497, 0.6389], ["Cl", "4a", 0, 0.2775, 0.0445], ["Cl", "4a", 0, 0.3412, 0.3069], ["Cl", "4a", 0, 0.3834, 0.6953], ["Cl", "4a", 0, 0.4797, 0.9205]], "relaxed_in": "r²SCAN+rVV10", "starting_structure": "a calculated one from the Alexandria database"}, "values": {"filled_shells": {"Rb 4p": {"electrons_per_atom": 6.0, "centre_eV": -8.95, "lower_mark_eV": -9.1, "upper_mark_eV": -8.8}, "Ag 4d": {"electrons_per_atom": 9.5, "centre_eV": -3.0, "lower_mark_eV": -4.1, "upper_mark_eV": -0.9}, "Cl 3p": {"electrons_per_atom": 5.7, "centre_eV": -1.66, "lower_mark_eV": -3.4, "upper_mark_eV": -0.7}}, "shares_within_0.3_eV_of_the_valence_band_top_percent": {"Cl 3p": 72, "Ag 4d": 26, "the rest": 2}, "shares_within_0.3_eV_of_the_conduction_band_bottom_percent": {"Cl 3p": 63, "Ag 4d": 35, "the rest": 3}, "shares_of_the_highest_filled_state_percent": {"Cl 3p": 72, "Ag 4d": 27, "the rest": 2}, "shares_of_the_lowest_empty_state_percent": {"Cl 3p": 62, "Ag 4d": 35, "the rest": 3}}, "ground_state": {"method": "r²SCAN+rVV10", "program": "our DFT code", "energy_above_hull_meV_per_atom": 73, "magnetic_order": "antiferromagnetic"}, "notes_on_the_results": {"notes": ["The highest energy at which Rb 4p holds most of the states is −8.74 eV, and the next band begins 4.15 eV above that."]}, "run_times": {"this_property": ["Our DFT code, r²SCAN+rVV10 single point with density of states (36 atoms, 48 k-points, 245-point k-mesh for the density of states, spin-polarised): 15 min on 16 vCPUs (Intel Xeon)."]}}